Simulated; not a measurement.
{"formula": "Mo8Cr", "space_group": "I4/mmm", "property": "relaxed structure and formation energy", "method": {"name": "r²SCAN", "program": "dft", "known_error": "On magnetic metals in our tests, it missed measured formation enthalpies by 0.08 eV per atom and volumes by 2% on average. Its competing phases and elements may have used any of our builds. Put on one zero, their energies agreed within 0.13 meV per atom in nine of ten, but about one magnetic run in fifty ended in another state."}, "notes": ["A learned potential took the relaxation's first steps, and DFT finished it. No distortion of lower symmetry was looked for, except any that an order of spins or orbitals brings, so the crystal may be unstable against one.", "The hull is built from a list of measured and predicted phases of these elements, in the same method. Most of those were relaxed by a learned potential and then loosely by DFT, which in a few left the potential's cell as it was.", "In our tests the cohesive energies of 22 transition metals missed by 0.4 eV per atom on average, and a compound carries its elements' errors in proportion.", "The states at the Fermi level are averaged over about 0.1 eV.", "A label such as Mo1 counts that element's sites, in the structure's order.", "The formation energy is relative to bcc Mo and antiferromagnetic bcc Cr.", "Our list of phases has no other structure of this formula, so none was compared.", "r²SCAN puts the magnetic metals Cr, Fe and Co too low in energy beside many of their compounds, so one that has been made can seem unstable, most of all where that element is among its competing phases. In our tests, the formation energies of CoSb, Co₂P, Zr₂Co, HfCo₂, FeGe, FeSi and Cr₃Si lay about 0.1 to 0.2 eV per atom above measured ones, but those of Pt's alloys with Cr or Fe (CrPt₃, FePt, FePt₃ and Fe₃Pt) lay about as far below.", "r²SCAN can give a metal moments that are too large, or that the real one lacks, and can choose the wrong order."], "values": {"formation_energy_eV_per_atom": 0.063, "energy_above_hull_meV_per_atom": 63, "cohesive_energy_eV_per_atom": 5.33, "band_gap_eV": 0.0, "states_at_fermi_level_per_eV_per_atom": 0.45, "unenhanced_sommerfeld_coefficient_mJ_per_K2_per_mol_of_atoms": 1.07, "density_g_per_cm3": 9.9, "volume_Å3_per_atom": 15.28, "magnetic_order": "antiferromagnetic", "kind_of_order_is_decided_in_this_method": true, "net_moment_μB_per_formula_unit": 0.0, "dimensions_of_bonding": 3, "is_polar": false, "nearest_neighbours_Å": {"Mo–Cr": 2.69, "Mo–Mo": 2.7}, "neighbours": {"Mo1": "2 Cr at 2.69 Å and 12 Mo (6 at 2.70 to 2.74 and 6 at 3.10 to 3.14 Å)", "Mo2": "13 Mo (8 at 2.70 to 2.73 and 5 at 3.13 to 3.17 Å) and 1 Cr at 3.10 Å", "Cr": "12 Mo (8 at 2.69 and 4 at 3.10 Å) and 2 Cr at 3.13 Å"}, "lowest_mixture_of_other_formulas": [{"formula": "Mo", "share_of_atoms": 0.889}, {"formula": "Cr", "share_of_atoms": 0.111}], "energy_above_that_mixture_meV_per_atom": 63}, "structure": {"cell": {"a": 9.375, "c": 3.129}, "sites": [["Mo", "8h", 0.3348, 0.3348, 0], ["Mo", "8i", 0.3311, 0, 0], ["Cr", "2a", 0, 0, 0]], "relaxed_in": "r²SCAN", "before_relaxation": {"source": "a calculated one from the Alexandria database", "space_group": "I4/mmm", "cell": {"a": 9.397, "c": 3.146}, "sites": [["Mo", "8h", 0.3362, 0.3362, 0], ["Mo", "8i", 0.3312, 0, 0], ["Cr", "2a", 0, 0, 0]]}}, "notes_on_the_results": {"notes": ["The relaxed crystal is itself among the listed phases, one from Alexandria."]}, "run_times": {"relaxation_and_ground_state": ["The learned potential PET-OMat, first guess at the structure, which DFT may not use (9 atoms): 9 s on 4 vCPUs (Intel Xeon).", "r²SCAN single point, 16 runs: from 4 s (9 atoms, 375 k-points, light settings) to 78 s (18 atoms, 160 k-points, spin-polarised, light settings) on 4 vCPUs, summing to 7.1 min.", "r²SCAN single point (36 atoms, 96 k-points, spin-polarised, light settings): 5 s on one H100 GPU.", "r²SCAN single point (36 atoms, 80 k-points, spin-polarised, light settings): 69 s on 16 vCPUs (AMD EPYC).", "r²SCAN relaxation, 2 runs (9 atoms, 375 k-points, spin-polarised, 6 steps): 16 to 21 s each on 16 vCPUs (AMD EPYC).", "r²SCAN relaxation, 10 runs (spin-polarised): from 24 s (9 atoms, 375 k-points, 6 steps) to 2.4 min (18 atoms, 120 k-points, 7 steps) on 4 vCPUs, summing to 14 min.", "r²SCAN single point (18 atoms, 160 k-points, spin-polarised, light settings): 2.5 min on 4 vCPUs (AMD EPYC).", "r²SCAN single point with band energies (18 atoms, 324 k-points, bands at 108 k-points, spin-polarised): 4 s on one H100 GPU.", "Together these used 2.0 vCPU-hours and 9 s of an H100."]}}